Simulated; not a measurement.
{"formula": "Si2ON2", "space_group": "Cmc2_1", "property": "point defect", "of": {"defect": "Cr on Si's site"}, "method": {"name": "r²SCAN supercell at one k-point, searched from several starting structures in PBEsol, corrected for its size, and set against HSE06's band edges", "program": "VASP 6.6.1, with our DFT code for the band edges and the permittivity, and pydefect 0.10.1 for the correction", "known_error": "Twenty-nine levels of Ti to Cu, nearly all in tetrahedral semiconductors, were 0.2 eV from measured ones on average, but both in gaps of over 3.5 eV were 0.8 too high; formation energies were 0.5 eV off for Schottky and Frenkel pairs, nearly all in halides, and a like calculation of neutral oxygen vacancies was 0.8 eV off. This method failed a later check on 3d metals on a host atom's site, though it would have passed without the cases in Ge. It missed 8 of 35 measured levels, and we allowed at most a fifth. With each missed one put at a band edge, it was off by 19% of the gap on average, and a guess of mid-gap by 23%. That leaves out 10 more, which it hadn't been run for. Of the 19 in hosts other than Ge it missed 1, and was off by 10%, against that guess's 24%."}, "notes": ["Charges from +2 to −4 were calculated, in a supercell of 80 atoms whose images lie 10.5 Å apart. There, at one mean-value k-point, away from Γ, VASP relaxed 59 defect structures with PBEsol, and then, with r²SCAN, the best at each charge that the defect held. A relaxation stops, often at its first step in the second functional, once it is predicted to gain under 4 meV more in the first or 8 meV in the second, and that gain is counted. One that runs out of steps may have up to 50 meV left. The size correction (after Kumagai and Oba) uses a static permittivity of 5.3 to 6.4 by axis.", "Only the nearest neighbours are listed, so longer bonds may be left out.", "The remaining notes are on the crystal's structure and ground state.", "The gap in r²SCAN is typically 20 to 30% too narrow, by our tests."], "caution": "Some of these results are doubtful; see the notes after them.", "values": {"stable_charges": null, "transition_levels": null, "formation_energy_with_fermi_level_at_valence_band_top_eV": null, "formation_energy_with_fermi_level_in_mid_gap_eV": null}, "structure": {"cell": {"a": 8.885, "b": 5.501, "c": 4.856}, "sites": [["Si", "8b", 0.1768, 0.1506, 0], ["O", "4a", 0, 0.2108, 0.0513], ["N", "8b", 0.2183, 0.1241, 0.6552]], "relaxed_in": "r²SCAN", "starting_structure": "a measured one from the Crystallography Open Database"}, "ground_state": {"method": "r²SCAN", "program": "our DFT code", "energy_above_hull_meV_per_atom": 0, "magnetic_order": "none"}, "notes_on_the_results": {"notes": ["The band edges are HSE06's, by our DFT code, 6.6 eV apart. Aligned by the mean electrostatic potential, HSE06's valence-band top lies 0.71 eV below r²SCAN's, and its conduction-band bottom 0.27 eV above r²SCAN's, whose gap is 5.63 eV with the supercell's settings. Unless it is said below, a deep level stays put while those edges move, so its depth changes by that edge's shift.", "The defect's levels aren't settled, since at a charge of +2 a run didn't finish or didn't settle.", "The study goes on without counting those runs of the defect, so none of the numbers below is settled. As the Fermi level rises through the gap, the defect's charge goes from +2 to +1, then 0, then −1, then −2, then −3, then −4. (+2/+1) lies 0.01 eV above the valence-band top and 6.60 eV below the conduction-band bottom. (+1/0) lies 1.30 eV above the valence-band top and 5.31 eV below the conduction-band bottom. (0/−1) lies 3.75 eV above the valence-band top and 2.86 eV below the conduction-band bottom. (−1/−2) lies 5.45 eV above the valence-band top and 1.15 eV below the conduction-band bottom. (−2/−3) lies 6.21 eV above the valence-band top and 0.39 eV below the conduction-band bottom. (−3/−4) lies 6.52 eV above the valence-band top and 0.08 eV below the conduction-band bottom.", "At a charge of +2, it has 1 O at 1.68 Å and 3 N at 1.72 Å, where Si had 1 O at 1.62 Å and 3 N at 1.72 Å. At a charge of +1, with one unpaired electron and 85% of the atoms' spin on one Cr, it has 1 O at 1.71 Å and 3 N at 1.78 Å, where Si had 1 O at 1.62 Å and 3 N at 1.72 Å. At a charge of 0, with two unpaired electrons and 95% of the atoms' spin on one Cr, it has 1 O at 1.74 Å and 3 N at 1.84 Å, where Si had 1 O at 1.62 Å and 3 N at 1.72 Å. At a charge of −1, with three unpaired electrons and 95% of the atoms' spin on one Cr, it has 1 O at 1.85 Å and 3 N at 1.92 Å, where Si had 1 O at 1.62 Å and 3 N at 1.72 Å. At a charge of −2, with four unpaired electrons and 96% of the atoms' spin on one Cr, it has 1 O at 1.91 Å and 3 N at 1.97 to 2.09 Å, where Si had 1 O at 1.62 Å and 3 N at 1.72 Å, and lies 0.3 Å off the site, and one O atom has moved 0.7 Å away from the defect's site.", "Formation energy, not settled: 2.11 eV with the Fermi level in mid-gap (0.81 eV at the valence-band top and −2.38 eV at the conduction-band bottom), under the conditions of growth that favour the defect most, with chemical potentials, counted from the elements at 0 K, of −0.69 eV for Cr and −1.71 eV for Si, in equilibrium with N₂ gas at 1000 K and 1 bar, solid SiO₂ from the Materials Project and solid CrN from the Materials Project. Where the energy is below zero, the defect would form until it had moved the Fermi level.", "At a charge of −1 the defect can capture a hole from the valence-band top, which frees 3.75 eV. Its luminescence isn't settled, since its levels aren't, so these numbers are only for information. The atoms then move, by 2.7 amu^½ Å in mass-weighted distance, and give 1.11 eV to phonons, so the emission peaks at 2.64 eV. Of that relaxation, 0.28 eV is the correction for the cell's size, mostly for the ions' polarisation beyond it. The motion and its forces are only those within the cell. By the forces that set off that motion, the phonons' mean energy is 87 meV, and so the Huang–Rhys factor is 13. That makes the band 0.73 eV wide at half its height in the cold, and 0.76 eV at 300 K. The two states' parabolas cross 1.6 eV up, which is the classical barrier to capture without light. Any error in HSE06's gap passes into these energies.", "At a charge of +2 at least one starting structure didn't settle, or rearranged the whole cell, and is left out. Where Cr has a partly filled d or f shell, its levels are less sure, since r²SCAN misplaces such a shell. That near the valence-band top, and at so high a charge, (+2/+1) may not lie in the gap at all, given the error of the correction for the cell's size. That near the conduction-band bottom, and at so high a charge, (−3/−4) may not lie in the gap at all, given the error of the correction for the cell's size.", "No functional gave this defect settled charges or levels, so there are none to compare.", "Across a series of dopants on Si's site in this crystal, r²SCAN, HSE06 and DD-RSH-CAM mostly agree on the trend of the levels that all three give as values. Among 9 dopants, 36 pairs of those levels have the same charges and lie at least 5% of the gap apart in some functional, and all three put 34 of these pairs in the same order. That leaves out any level that one of them doesn't settle, on which they may agree less. On whether a dopant can turn positive, negative, both or neither anywhere in the gap, they agree for 6 of the 7 whose stable charges all three give."]}, "run_times": {"this_property": ["Our DFT code, r²SCAN single point (10 atoms, 72 k-points): 4 s on 4 vCPUs (AMD EPYC).", "Our DFT code, HSE06 single point with band energies (10 atoms, 60 k-points, bands at 2 k-points): 28 s on 16 vCPUs (AMD EPYC).", "Our DFT code, r²SCAN single point with band energies (10 atoms, 180 k-points, bands at 4 k-points): 5 s on 4 vCPUs (AMD EPYC).", "Our DFT code, r²SCAN DFPT Γ-point phonons, permittivity and Born charges with their ground state (10 atoms, 72 k-points, further k-points of its own for the field's response): 14 s on 16 vCPUs (AMD EPYC).", "pydefect, finite-size charge corrections, 55 runs: 1 to 3 s each on 4 vCPUs, summing to 2.0 min.", "Its runs, timed or not, include those on the perfect crystal, and any on an element, but not those behind its hull of competing phases."]}}